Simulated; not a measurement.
{"formula": "Li3CeBr6", "space_group": "C2", "property": "effective masses", "method": {"name": "r²SCAN+U without spin–orbit coupling or phonons, as the bare bands' conductivity masses, averaged over each edge's carriers at 300 K", "program": "The DFT code and BoltzTraP2 26.3.1"}, "notes": ["A carrier's mass is the harmonic mean over directions.", "The distance to the next band is the least at one k-point, among the states within 0.1 eV of the edge.", "A density-of-states mass is that of one band with both spins which would hold as many carriers.", "The moments are held in their order, which a real crystal may have lost at 300 K. Another order, even of nearly the same energy, can halve or double a heavy mass.", "Values are capped at 50 mₑ. A heavier mass is only rough, and the interpolation's noise can make it far too light.", "These masses can depend strongly on the U, and with the same U two codes differed by a quarter in one of our tests. Real carriers in such a crystal may hop as small polarons, which are left out.", "Coordinates of k are in the reciprocal axes of the conventional cell.", "The remaining notes are on the crystal's structure and ground state.", "In our tests on UO₂, CeO₂ and CeF₃, the gap in r²SCAN+U was about 1 to 3 eV too narrow (against the measured gaps in Chen and Kaltsoyannis, J. Phys. Chem. C 126, 11426, 2022; Lukens et al., Chemical Science, 2023; and Itoh et al., Journal of Luminescence, 2009).", "r²SCAN+U can choose the wrong magnetic order, or give one to a crystal that really has none."], "caution": "Some of these results are doubtful; see the notes after them.", "values": {"electron_mass_mₑ": "over 50", "electron_masses_by_direction_mₑ": {"at 13° from the normal to the bc plane": "over 50", "along b": "over 50", "at 13° from c": "over 50"}, "electron_density_of_states_mass_mₑ": 29, "effective_density_of_conduction_states_at_300_K_per_cm3": 3.9e+21, "conduction_bottom_at": "zone-boundary point k = (0, 1, 0.5)", "distance_to_the_next_conduction_band_of_its_spin_eV": 0.0, "distance_to_the_conduction_bottom_of_the_other_spin_eV": 0.85, "hole_mass_mₑ": "over 50", "hole_masses_by_direction_mₑ": {"at 9° from the normal to the ab plane": "over 50", "along b": "over 50", "at 9° from a": "over 50"}, "hole_density_of_states_mass_mₑ": 26, "effective_density_of_valence_states_at_300_K_per_cm3": 3.3e+21, "valence_top_at": "zone-boundary point k = (0, 1, 0)", "distance_to_the_next_valence_band_of_its_spin_eV": 1.35, "distance_to_the_valence_top_of_the_other_spin_eV": 1.34}, "structure": {"cell": {"a": 7.029, "b": 12.281, "c": 6.907, "beta": 110.59}, "sites": [["Li", "2a", 0, 0, 0], ["Li", "2a", 0, 0.3451, 0], ["Li", "2b", 0, 0.5012, 0.5], ["Ce", "2a", 0, 0.6696, 0], ["Br", "4c", 0.2408, 0.4948, 0.2558], ["Br", "4c", 0.2393, 0.1565, 0.2458], ["Br", "4c", 0.2396, 0.3451, 0.7663]], "relaxed_in": "r²SCAN+U (U = 1 eV on Ce)", "starting_structure": "a calculated one, made by putting other elements into a structure from the Materials Project or the Crystallography Open Database and relaxing it with the learned potential PET-OMat"}, "ground_state": {"method": "r²SCAN+U", "program": "dft", "energy_above_hull_meV_per_atom": 34, "magnetic_order": "ferromagnetic", "kind_of_order_is_decided_in_this_method": false}, "notes_on_the_results": {"notes": ["Electrons, whose edge lies at the zone-boundary point k = (0, 1, 0.5): 150 mₑ at 13° from the normal to the bc plane, 160 along b and 290 at 13° from c, with a harmonic mean of 190. Their density-of-states mass, that of one band with both spins which would hold as many carriers as all their valleys do, is 28.8 mₑ. At the edge's own wavevector, the next band of its spin lies 0.03 eV higher. Among the states within 0.1 eV of the edge, that vertical distance falls to zero. The other spin's edge lies about 0.85 eV higher.", "The valence band comes within 0.02 eV of its top at the zone-boundary point k = (0, 1, 0.5) too.", "Holes, whose edge lies at the zone-boundary point k = (0, 1, 0): 14000 mₑ at 9° from the normal to the ab plane, 20000 along b and 24000 at 9° from a, with a harmonic mean of 19000. Their band comes within 0.02 eV of that edge at the zone-boundary point k = (0, 1, 0.5), where the gap counts as direct. Their density-of-states mass, that of one band with both spins which would hold as many carriers as all their valleys do, is 26.1 mₑ. At the edge's own wavevector, the next band of its spin lies 1.35 eV lower. Among the states within 0.1 eV of the edge, that vertical distance is no smaller. The other spin's edge lies about 1.34 eV lower.", "HSE06 puts the conduction bottom at zone-boundary point k = (0.5, 0.5, −0.5), so the electrons' masses may differ from these.", "HSE06 puts the valence top at zone-boundary point k = (0.5, 0.5, −0.5), so the holes' masses may differ from these.", "The gap of these bands, 2.13 eV, is well under HSE06's, 4.80, so their edges may be other states than the real ones, or have other shapes.", "The conduction band may be cerium's 4f, which r²SCAN misplaces.", "The remaining notes are on the crystal's structure and ground state.", "The magnetic order is undecided, since the lowest states are too close to rank with confidence."], "on_the_method": {"known_error": "We have no test on magnets or on bands as narrow as its electrons' and holes', whose masses depend strongly on the functional and the U, and whose real carriers often hop as small polarons."}}, "run_times": {"this_property": ["r²SCAN+U single point with band energies, 4 runs (10 atoms, 160 k-points, spin-polarised): from 35 s to 76 s (both of those: bands at 320 k-points) on 16 vCPUs, summing to 3.8 min.", "BoltzTraP2, band interpolation and Boltzmann transport (10 atoms, 4 bands, 64 irreducible k-points): 4 s on 4 vCPUs (AMD EPYC).", "Together these used 61 vCPU-minutes."]}}